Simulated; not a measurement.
{"formula": "K2TaCl6", "space_group": "Fm-3m", "property": "magnetocrystalline anisotropy and orbital moments", "method": {"name": "r²SCAN with spin–orbit coupling", "program": "dft", "known_error": "Our tests hardly cover such a crystal, and so don't give its error."}, "notes": ["With 4d and 5d ions we have set three insulators against measurements, whose sizes are uncertain by a factor of two or three. For SrRu₂O₆ and NaOsO₃ r²SCAN gave the measured easy axis, but a smaller size, by up to about five times, or fifteen with canting left out. For (NH₄)₂ReF₆, with rubidium standing in for its ammonium, it gave about twice the size that a powder's susceptibility suggests, and the other sign.", "The finest k-mesh has 216 points, with a smearing of 0.05 eV.", "The anisotropy is for 0 K, and includes the dipolar energy.", "The remaining notes are on the crystal's structure and ground state.", "A real form can lie above another if it is made at high pressure or temperature. DFT can also misrank two forms, as r²SCAN puts rutile above anatase, and hcp Co above bcc.", "Without a U, the gap in r²SCAN+rVV10 of a compound with moments on an open d shell can be several times too narrow.", "The magnetic orders were compared without spin–orbit coupling, which is strong on Ta, and can change which is lowest.", "r²SCAN+rVV10 can choose the wrong magnetic order, or give one to a crystal that really has none."], "caution": "Some of these results are doubtful; see the notes after them.", "values": {"anisotropy_constant_MJ_per_m3": -3.53, "anisotropy_energy_meV_per_magnetic_atom": -5.2, "easy_plane_at_right_angles_to": "[1 −1 −1]", "direction_is_clear_of_the_known_error": null}, "structure": {"cell": {"a": 9.799}, "sites": [["K", "8c", 0.25, 0.25, 0.25], ["Ta", "4a", 0, 0, 0], ["Cl", "24e", 0.2454, 0, 0]], "relaxed_in": "r²SCAN+rVV10", "starting_structure": "a measured one from the Crystallography Open Database"}, "ground_state": {"method": "r²SCAN+rVV10", "program": "dft", "energy_above_hull_meV_per_atom": 7, "magnetic_order": "ferromagnetic"}, "notes_on_the_results": {"notes": ["These values may be far off, even in sign, since it is an insulator whose Ta has 1 of one spin's d orbitals, and none of the other's, over 80% full.", "The anisotropy is from self-consistent runs with spin–orbit coupling, since second variation fails for it. In r²SCAN, without the coupling, the spin moments within atomic spheres are Ta 0.55 μB. Without spin–orbit coupling, and on a rough k-mesh, the gap is about 0.2 eV. With the coupling, the narrowest in the self-consistent runs is 0.11 eV.", "The spins come out lying in the plane at right angles to [1 −1 −1]. Along [1 −1 −1] they cost 5.18 meV per magnetic atom more, so K = −3.53 MJ/m³, to within about 0.01 from the k-points. The order has less symmetry than the crystal, and these directions are for one of its domains.", "No orbital moments are given, since they come from second variation, which fails for this crystal.", "The remaining notes are on the crystal's structure and ground state.", "Its volume ends 6% smaller than in the measured structure from which it began, which is beyond the usual error.", "Another structure of this formula, one built by analogy with a form of K₂NbCl₆, in space group P4/mnc, lies 6 meV per atom below the crystal.", "A distortion to a lower symmetry strains the crystal by up to 1.4% and shifts atoms by up to 0.01 Å, which is averaged out in the structure that is given."]}, "run_times": {"this_property": ["r²SCAN single point with force-theorem magnetic anisotropy, stopped by an error (9 atoms, 4×4×4 k-mesh, spin-polarised): 15 s on 16 vCPUs (AMD EPYC).", "r²SCAN single point (9 atoms, 4×4×4 k-mesh, spin-polarised): 20 s on 4 vCPUs (AMD EPYC).", "pymatgen, Ewald sums of magnetic dipoles: 1 s on 4 vCPUs (AMD EPYC).", "r²SCAN+SOC single point, 2 runs (9 atoms, 4×4×4 k-mesh): 88 s to 1.7 min each on 4 vCPUs (AMD EPYC).", "r²SCAN+SOC single point, 2 runs (9 atoms, 6×6×6 k-mesh): 63 to 97 s each on 16 vCPUs (AMD EPYC).", "Together these used 61 vCPU-minutes."]}}